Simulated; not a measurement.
{"series": "Knocking O, kicked with any ligands of its own, off bare cubic TaN(100), along the normal, after a modification (1 in the cell, or 1.3 per nm²)", "what_changes": "the modifier, and with it the site", "about": "These values are gathered from the members' own records, and the series may have further members that aren't given here. A pair of members is compared in the methods that have both. The methods disagree on it if two put it in opposite orders, each by more than any stated margin, and it's otherwise too close to tell if one is within that margin. Signs are counted likewise. A percentage is null where the mean size is within the margin. Agreement between methods doesn't show that they're right.", "quantities": [{"quantity": "the least kick that takes it off, in eV", "methods_and_checks": ["Molecular dynamics in r²SCAN in VASP, on few k-points, with each threshold found to within 3%. Where surfaces are compared, each has one site, chosen for its few bonds to the host, and beside a foreign atom if any is. It needn't be the easiest site. A group's atoms all get the same velocity, and the threshold for a recoil of just one of them could be quite different. A sample was searched again in other functionals. Three thresholds in r²SCAN were checked against electron-beam damage. A threshold's largest part is the energy to free an atom, which was checked by 24 elements' cohesive energies, without zero-point or spin–orbit terms. In r²SCAN those are a mean of 0.36 eV (6%) off, and the differences between elements 0.51 eV (25%), of which 94% have the right sign. The three thresholds meet the marks that were set beforehand, and those differences miss theirs, of 20%. Neither check has a surface of this sort, so it's unchecked."], "members": [{"member": "N replaced by O: O from atom 63, with 1 bond to Ta", "note": "Its own record lists doubts.", "r²SCAN": 8.97}, {"member": "added O: O from atom 64, with 1 bond to Ta", "r²SCAN": 9.01}]}, {"quantity": "the frozen removal energy, in eV", "methods_and_checks": ["In VASP, on few k-points. The energy to take the kicked atoms far away with every atom frozen, theirs and the slab's, as single points on the r²SCAN structure. The slab and the free atoms are each neutral, and each the lowest that a few starting spins led to. The other methods start from r²SCAN's electronic states, and only rVV10 has long-range dispersion. Nothing relaxes, so it's more than a desorption energy. It can't be measured."], "members": [{"member": "N replaced by O: O from atom 63, with 1 bond to Ta", "note": "Its own record lists doubts.", "r²SCAN": 8.78, "r²SCAN+rVV10": 8.95, "PBEsol": 9.23, "RPBE": 8.53}, {"member": "added O: O from atom 64, with 1 bond to Ta", "r²SCAN": 8.8, "r²SCAN+rVV10": 8.82, "PBEsol": 9.29, "RPBE": 8.56}], "agreement": {"margin": 0.1, "all methods": {"on_each_member's_sign": {"agree": 2, "disagree": 0}, "on_each_pair's_order": {"agree": 0, "disagree": 0, "too_close_to_tell": 1}}, "r²SCAN+rVV10 against r²SCAN": {"on_each_member's_sign": {"agree": 2, "disagree": 0}, "on_each_pair's_order": {"agree": 0, "disagree": 0, "too_close_to_tell": 1}, "mean_difference": 0.095, "mean_absolute_difference_as_percent_of_the_mean_size": 1.1, "mean_absolute_difference_in_changes_between_members_as_percent_of_their_mean_size": null}, "PBEsol against r²SCAN": {"on_each_member's_sign": {"agree": 2, "disagree": 0}, "on_each_pair's_order": {"agree": 0, "disagree": 0, "too_close_to_tell": 1}, "mean_difference": 0.47, "mean_absolute_difference_as_percent_of_the_mean_size": 5.3, "mean_absolute_difference_in_changes_between_members_as_percent_of_their_mean_size": null}, "RPBE against r²SCAN": {"on_each_member's_sign": {"agree": 2, "disagree": 0}, "on_each_pair's_order": {"agree": 0, "disagree": 0, "too_close_to_tell": 1}, "mean_difference": -0.245, "mean_absolute_difference_as_percent_of_the_mean_size": 2.8, "mean_absolute_difference_in_changes_between_members_as_percent_of_their_mean_size": null}}}]}